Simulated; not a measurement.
{"formula": "Gd6PuO12", "space_group": "R-3", "property": "relaxed structure and formation energy", "method": {"name": "r²SCAN", "program": "dft", "known_error": "On compounds of Pa to Cm in our tests, with or without rVV10, it missed over 50 measured formation enthalpies by 0.07 to 0.08 eV per atom and 147 volumes by 2.2% on average."}, "notes": ["A learned potential took the relaxation's first steps, and DFT finished it. No distortion of lower symmetry was looked for, except any that an order of spins or orbitals brings, so the crystal may be unstable against one.", "The values with spin–orbit coupling rest on a further run, with no atom moved and the spins started along c. All the others leave it out. With Pa to Cm we haven't tested the coupling's effect on the formation energy against measurement, and it can differ much between functionals and between programs.", "The hull is built from a list of measured and predicted phases of these elements, in the same method. Most of those were relaxed by a learned potential and then loosely by DFT, which in a few left the potential's cell as it was.", "In our tests the cohesive energies of Th to Cm missed by up to 1 eV per atom.", "The density takes Pu's mass number as 244.", "A label such as O1 counts that element's sites, in the structure's order.", "Our list of phases has no other structure of this formula, so none was compared.", "A partly filled 5f shell has several states in r²SCAN, and a calculation can end in one that is up to 0.1 eV per atom above the lowest, with another gap and another ranking of the magnetic orders.", "The moments on plutonium are the spins alone, without the orbital moment, which opposes the spin and is usually as large or larger. The real moments on plutonium, and their order, may be quite different, or they may vanish.", "Plutonium has no stable isotope, so this crystal is radioactive.", "Its gap is called direct or indirect in the zone of the magnetic cell, which is twice as large as the crystal's primitive cell and folds its bands. r²SCAN puts the filled 5f levels of plutonium too high and the empty ones too low, so the real gap may be much wider than r²SCAN's, as it was by 1.5 to 2 eV in our tests of three dioxides.", "r²SCAN can choose the wrong magnetic order, or give one to a crystal that really has none."], "structure": {"cell": {"a": 10.035, "c": 9.528}, "sites": [["Gd", "18f", 0.041, 0.2533, 0.6429], ["Pu", "3a", 0, 0, 0], ["O", "18f", 0.0327, 0.2227, 0.4], ["O", "18f", 0.04, 0.1945, 0.8891]], "relaxed_in": "r²SCAN", "before_relaxation": {"source": "a guess, made by putting other elements into another crystal's structure, and relaxing or resizing it with learned potentials", "space_group": "R-3", "cell": {"a": 10.029, "c": 9.532}, "sites": [["Gd", "18f", 0.0415, 0.2534, 0.6434], ["Pu", "3a", 0, 0, 0], ["O", "18f", 0.0331, 0.2228, 0.4004], ["O", "18f", 0.0396, 0.1942, 0.8893]]}}, "values": {"formation_energy_eV_per_atom": -3.583, "energy_above_hull_meV_per_atom": 0, "cohesive_energy_eV_per_atom": 6.82, "band_gap_eV": 1.03, "gap_is_direct": true, "least_direct_gap_eV": 1.03, "density_g_per_cm3": 8.27, "volume_Å3_per_atom": 14.58, "magnetic_order": "antiferromagnetic", "kind_of_order_is_decided_in_this_method": null, "net_moment_μB_per_formula_unit": 0.0, "formation_energy_with_spin_orbit_eV_per_atom": -3.61, "band_gap_with_spin_orbit_eV": 0.93, "dimensions_of_bonding": 3, "is_polar": false, "nearest_neighbours_Å": {"Pu–O": 2.07, "Gd–O": 2.25}, "neighbours": {"Gd": "7 O at 2.25 to 2.71 Å", "Pu": "6 O at 2.07 Å [PuO₆ octahedron, angles 84 to 96°]", "O1": "4 Gd (1 at 2.25, 2 at 2.30 and 1 at 2.33 Å)", "O2": "1 Pu at 2.07 Å and 3 Gd (2 at 2.42 and 1 at 2.71 Å)"}, "shortest_distances_of_other_pairs_Å": {"Gd–Gd": 3.6, "Gd–Pu": 3.7}, "lowest_mixture_of_other_formulas": [{"formula": "Gd2O3", "space_group": "Ia-3", "share_of_atoms": 0.526, "formation_energy_eV_per_atom": -3.722, "structure_is_from": "the Materials Project"}, {"formula": "GdPuO4", "space_group": "Fddd", "share_of_atoms": 0.316, "formation_energy_eV_per_atom": -3.439, "structure_is_by_analogy": true}, {"formula": "GdO2", "space_group": "C2/m", "share_of_atoms": 0.158, "formation_energy_eV_per_atom": -3.124, "structure_is_by_analogy": true}], "energy_above_that_mixture_meV_per_atom": -45}, "notes_on_the_results": {"notes": ["A run with spin–orbit coupling can settle in several states, so it was started both afresh and from the saved density of a run without the coupling. The start from the density gives the values with the coupling, since it ended 77 meV per Pu atom below the fresh start, which had a gap of 1.11 eV. A further start, from very small moments on Pu, ended no lower. These starts can't rule out a still lower state. Each run that read the density was on the DFT code, and its time includes a repeat of the run that saved it.", "Through its 7 O, Gd shares edges with 8 Gd and 1 Pu, and corners with 2 Gd and 1 Pu. Through its 6 O, Pu shares edges with 6 Gd, and corners with 6 Gd.", "The formation energy is relative to ferromagnetic hcp Gd, distorted δ-Pu (not its usual form, antiferromagnetic in r²SCAN, unlike the real metal) and O₂ molecules.", "The relaxed crystal is itself among the listed phases, one built by analogy with a form of Nd₆PuO₁₂.", "In its magnetic order, a distortion strains the crystal by up to 0.4% and shifts atoms by up to 0.02 Å, which is averaged out in the structure that is given. Before that averaging, 1/3 of Gd has 7 O (6 at 2.25 to 2.42 and 1 at 2.73 Å), 1/3 has 7 O at 2.25 to 2.67 Å and 1/3 has 7 O at 2.25 to 2.72 Å; Pu has 6 O (2 at 2.05, 2 at 2.08 and 2 at 2.09 Å)."]}, "run_times": {"relaxation_and_ground_state": ["The learned potential PET-OMat, first guess at the structure, which DFT may not use (19 atoms): 16 s on 4 vCPUs (AMD EPYC).", "r²SCAN single point (19 atoms, 54 k-points, spin-polarised): 2.0 min on 4 vCPUs (Intel Xeon).", "r²SCAN single point, 52 runs (spin-polarised): from 20 s (19 atoms, 5×5×5 k-mesh, light settings) to 9.4 min (38 atoms, 64 k-points, light settings) on 16 vCPUs, summing to 2.6 h.", "r²SCAN relaxation, 3 runs (spin-polarised): from 3.7 min (19 atoms, 160 k-points, 7 steps) to 17 min (19 atoms, 81 k-points, 11 steps) on 16 vCPUs (Intel Xeon), summing to 29 min.", "r²SCAN single point with band energies, 3 runs (38 atoms, spin-polarised): from 76 s (12 k-points, bands at 14 k-points) to 7.3 min (80 k-points, bands at 108 k-points) on 16 vCPUs, summing to 10 min.", "r²SCAN+SOC single point with band energies, 3 runs (38 atoms, 12 k-points, bands at 14 k-points): 24 to 55 min each on 16 vCPUs (Intel Xeon), summing to 2.1 h.", "Together these used 85 vCPU-hours."]}}